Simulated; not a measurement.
{"formula": "HfZrNb2", "space_group": "Cmm2", "property": "relaxed structure and formation energy", "method": {"name": "r²SCAN", "program": "dft", "known_error": "On alloys and other crystals with few anions or none in our tests, it missed measured formation enthalpies by 0.05 eV per atom and volumes by 1.5% on average. Its competing phases and elements may have used any of our builds. Put on one zero, their energies agreed within 0.13 meV per atom in nine of ten, but about one magnetic run in fifty ended in another state."}, "notes": ["A learned potential took the relaxation's first steps, and DFT finished it. No distortion of lower symmetry was looked for, except any that an order of spins or orbitals brings, so the crystal may be unstable against one.", "The values with spin–orbit coupling rest on a further run, with no atom moved. All the others leave it out.", "The hull is built from a list of measured and predicted phases of these elements, in the same method. Most of those were relaxed by a learned potential and then loosely by DFT, which in a few left the potential's cell as it was.", "In our tests the cohesive energies of 22 transition metals missed by 0.4 eV per atom on average, and a compound carries its elements' errors in proportion.", "The states at the Fermi level are averaged over about 0.1 eV.", "A label such as Nb1 counts that element's sites, in the structure's order.", "The formation energy is relative to hcp Hf, ω-Zr (lower in r²SCAN than its usual form) and bcc Nb.", "Our list of phases has no other structure of this formula, so none was compared.", "The relaxed crystal is itself among the listed phases, one from the Materials Project."], "structure": {"cell": {"a": 3.35, "b": 5.048, "c": 9.606}, "sites": [["Hf", "2a", 0, 0, 0], ["Zr", "2b", 0, 0.5, 0.2862], ["Nb", "2a", 0, 0, 0.5356], ["Nb", "2b", 0, 0.5, 0.7533]], "relaxed_in": "r²SCAN", "before_relaxation": {"source": "a calculated one from the Materials Project", "space_group": "Cmm2", "cell": {"a": 3.363, "b": 5.01, "c": 9.746}, "sites": [["Hf", "2a", 0, 0, 0], ["Zr", "2b", 0, 0.5, 0.2873], ["Nb", "2a", 0, 0, 0.5354], ["Nb", "2b", 0, 0.5, 0.7576]]}}, "values": {"formation_energy_eV_per_atom": 0.103, "energy_above_hull_meV_per_atom": 115, "cohesive_energy_eV_per_atom": 6.13, "band_gap_eV": 0.0, "states_at_fermi_level_per_eV_per_atom": 1.37, "unenhanced_sommerfeld_coefficient_mJ_per_K2_per_mol_of_atoms": 3.22, "density_g_per_cm3": 9.31, "volume_Å3_per_atom": 20.3, "magnetic_order": "none", "formation_energy_with_spin_orbit_eV_per_atom": 0.102, "band_gap_with_spin_orbit_eV": 0.0, "states_at_fermi_level_with_spin_orbit_per_eV_per_atom": 1.37, "dimensions_of_bonding": 3, "is_polar": true, "nearest_neighbours_Å": {"Nb–Nb": 2.68, "Hf–Nb": 2.9, "Zr–Nb": 2.92}, "neighbours": {"Hf": "4 Nb (2 at 2.90 and 2 at 3.46 Å), 6 Hf (4 at 3.03 and 2 at 3.35 Å) and 4 Zr (2 at 3.22 and 2 at 3.73 Å)", "Zr": "4 Nb (2 at 2.92 and 2 at 3.48 Å), 6 Zr (4 at 3.03 and 2 at 3.35 Å) and 4 Hf (2 at 3.22 and 2 at 3.73 Å)", "Nb1": "10 Nb (2 at 2.68 and 8 at 3.03 to 3.35 Å) and 4 Zr (2 at 2.92 and 2 at 3.48 Å)", "Nb2": "10 Nb (2 at 2.68 and 8 at 3.03 to 3.35 Å) and 4 Hf (2 at 2.90 and 2 at 3.46 Å)"}, "lowest_mixture_of_other_formulas": [{"formula": "Nb", "share_of_atoms": 0.5}, {"formula": "HfZr2", "space_group": "P6/mmm", "share_of_atoms": 0.375, "formation_energy_eV_per_atom": -0.03, "structure_is_from": "OQMD"}, {"formula": "Hf", "share_of_atoms": 0.125}], "energy_above_that_mixture_meV_per_atom": 115}, "notes_on_the_results": {"notes": ["No lower state came from starting with parallel or opposed spins."]}, "run_times": {"relaxation_and_ground_state": ["The learned potential PET-MAD, first guess at the structure, which DFT may not use (4 atoms): 13 s on 4 vCPUs (AMD EPYC).", "r²SCAN single point, 18 runs: from 10 s (4 atoms, 432 k-points, light settings) to 57 s (8 atoms, 216 k-points, spin-polarised, light settings) on 4 vCPUs (Intel Xeon), summing to 8.2 min.", "r²SCAN relaxation (4 atoms, 484 k-points, 6 steps): 27 s on 4 vCPUs (Intel Xeon).", "r²SCAN relaxation (4 atoms, 2,904 k-points, 5 steps): 19 s on 16 vCPUs (AMD EPYC).", "r²SCAN single point with band energies (4 atoms, 512 k-points, bands at 483 k-points): 46 s on 4 vCPUs (Intel Xeon).", "r²SCAN single point with density of states (4 atoms, 2,000 k-points): 56 s on 4 vCPUs (Intel Xeon).", "r²SCAN+SOC single point with density of states (4 atoms, 2,000 k-points): 23 s on 16 vCPUs (AMD EPYC).", "Together these used 53 vCPU-minutes."]}}